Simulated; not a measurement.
{"formula": "Sr2TaO3N", "space_group": "Immm", "property": "elastic stiffness", "method": {"name": "r²SCAN, from the stresses under strains of about 1% with the atoms relaxed, at 0 K", "program": "dft", "known_error": "In our tests of r²SCAN on semiconductors and insulators without moments, the bulk modulus was typically 6% from the measured one (167 crystals), and the shear modulus 4%, mostly too high (57)."}, "notes": ["The constants are the independent ones, in Voigt's notation, with x along a and y in the plane of a and b.", "The first three moduli are a polycrystal's, as Hill's means of Reuss's and Voigt's bounds, and they give the sound speeds and the Debye temperature. The hydrostatic bulk modulus is a single crystal's, in the limit of zero pressure. The minimum conductivity is Cahill's estimate of what vibrations alone would carry in the same solid fully disordered, at high temperature, and isn't the crystal's.", "An elastically stable crystal can still have unstable vibrations.", "The values leave out spin–orbit coupling."], "caution": "The crystal's structure or ground state is in some doubt; see the notes after the results.", "structure": {"cell": {"a": 4.004, "b": 4.054, "c": 12.662}, "sites": [["Sr", "4i", 0, 0, 0.3547], ["Ta", "2a", 0, 0, 0], ["O", "2b", 0, 0.5, 0.5], ["O", "4i", 0, 0, 0.1605], ["N", "2d", 0.5, 0, 0.5]], "relaxed_in": "r²SCAN", "starting_structure": "a calculated one from the Materials Project"}, "values": {"bulk_modulus_GPa": 148, "shear_modulus_GPa": 86.2, "young_modulus_GPa": 217, "poisson_ratio": 0.26, "elastically_stable": true, "elastic_constants_GPa": {"C11": 307, "C12": 61.3, "C13": 84.2, "C22": 326, "C23": 72.4, "C33": 262, "C44": 66.8, "C55": 66.4, "C66": 85.8}, "density_g_per_cm3": 6.76, "hydrostatic_bulk_modulus_GPa": 147, "bulk_modulus_bounds_GPa": [147, 148], "shear_modulus_bounds_GPa": [83.6, 88.9], "universal_anisotropy_index": 0.32, "bulk_over_shear_modulus": 1.71, "young_moduli_along_x_y_z_GPa": [275, 301, 229], "linear_compressibilities_along_x_y_z_per_TPa": [2.14, 2.1, 2.55], "longitudinal_sound_speed_km_per_s": 6.23, "transverse_sound_speed_km_per_s": 3.57, "mean_sound_speed_km_per_s": 3.97, "debye_temperature_K": 483, "minimum_lattice_thermal_conductivity_W_per_m_K": 1.2}, "ground_state": {"method": "r²SCAN", "program": "dft", "energy_above_hull_meV_per_atom": 46, "magnetic_order": "none"}, "notes_on_the_results": {"notes": ["The remaining notes are on the crystal's structure and ground state.", "The crystal lies 46 meV per atom above another structure of this formula, one from OQMD in space group Cmcm.", "At its size, the gap in r²SCAN is typically 20 to 40% too narrow, by our tests, and can be under half the real one."]}, "run_times": {"this_property": ["r²SCAN relaxation in a fixed cell for the elastic constants, 7 runs (7 atoms, 200 k-points): from 5 s (1 step) to 23 s (4 steps) on 4 vCPUs, summing to 1.9 min."]}}